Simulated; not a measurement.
{"property": "core-level binding energies and their shifts (XPS)", "surface": "amorphous SiO₂ with 4.1 OH per nm²", "species": "CF2 (difluorocarbene), after a reaction on the surface. Its C is bonded to 1 O and 1 Si of the surface. It has gone into one of the slab's bonds. Within the slab 1 Si–O bond opened.", "structure_from": "r²SCAN+rVV10 in our DFT code relaxed it, after a search with a learned potential. That search was for the whole adsorbate and met this product on the way, so other products may lie lower, and the barrier to it wasn't calculated. In that functional it lies at -1.69 eV from the clean slab and the free adsorbate.", "series": ["Core levels of the products of the adsorption of CFx on amorphous SiO₂ with 4.1 OH per nm², changing the number of F", "Core levels of the products of the adsorption of CF2 on hydroxylated amorphous oxides, changing the oxide", "Core levels of the products of the adsorption of CF2 on hydroxylated SiO₂, changing its form and face", "Core levels of the products of the adsorption of CF2 on the metals, nitrides and oxides that meet in selective deposition, changing the surface", "Core levels of the products of the adsorption of CF2 on amorphous SiO₂, changing how the surface is ended"], "slab": "The slab was cut from a glass that the learned potential PET-MAD-S 1.6 quenched from the melt, and that r²SCAN+rVV10 relaxed to zero stress. Its lower part is held, and the cut bonds there are capped with H or OH. That potential chose which silanols to condense, and annealed the top, and r²SCAN+rVV10 then chose among several forms. Here its cell has 60 O, 29 Si, 12 H, C and 2 F in all, on 1.45 nm², which makes 0.69 of the added species per nm². This is one patch of 1.5 nm² of one glass, whose sites differ from each other and from other patches'. It has strained small rings, and hollows about 5 Å deep. The clean face is metastable, as a rearranged form of a slab of 101 atoms lies about 1.6 eV lower in r²SCAN+rVV10.", "definition": "A binding energy is the energy that takes one electron out of that atom's core shell, with the other electrons relaxed and the nuclei held, as in the main line of an X-ray photoelectron spectrum (XPS). It counts from the clean face's vacuum level, with the substrate's own lines held where they are on the clean face, as spectra are aligned in practice. A measured spectrum counts from the sample's Fermi level, and so lies several eV lower, so it's the distances between the lines here, the substrate's included, that compare with one. A shift is this line less the other, so that a positive one is a higher binding energy. Its initial-state part is the change in the depth of the shell's Kohn–Sham level without a hole, and its final-state part is the rest, which is negative where the hole is better screened. Satellites, multiplets and vibrations are left out.", "method": "Plane-wave PAW DFT in VASP 6.6.1, in r²SCAN, HSE06 and PBEsol, all on that one structure, with a cutoff of 450 eV, real-space projectors, Gaussian smearing of 0.05 eV, the Γ point, and the Coulomb kernel cut off across the vacuum. The PAW files are O, Si_GW, H, C and F. Each energy is the difference of two self-consistent total energies, with and without the hole (ΔSCF). The hole is spherical and has no spin, and the rest of the core is frozen. The runs have no spin. The electron leaves the slab. Our own classical correction turns the thin slab, with a hole in every cell, into a thick solid with one hole. It treats the hole as a charge in a layered dielectric (after Komsa and Pasquarello, Phys. Rev. Lett. 110, 095505, 2013), whose permittivity is the slab's own answer to a field in r²SCAN. With a hole the bands' fillings are held, with few or no empty bands, so VASP's warnings of too few bands and of their order are expected. The energy is minimised until a step gains under 3 meV, or for at most 16 steps (twice, if those still gain over 30), in PBEsol from the ground state's orbitals, and then in each other functional from the last one's. That aims at the state which grows out of the ground state, though where the hole pulls an empty level down, electrons can drift into it. Charges are Bader's, from critic2, and count the hole's own. They're only a rough guide to a shift, since a hole makes its atom's basin swell, and the border between two atoms of one element moves easily. So a species' gain of Bader electrons overstates what the hole draws from the slab, most of all where its atom is bonded to the surface. A bond here is a distance within about 0.4 Å of the sum of two covalent radii.", "scale": "The calculation gives only differences, so each functional is made to match one measured line of each element, which no shift depends on: C 1s at 290.84 eV in CH4 gas (as given by Wang and Chong, 2025); F 1s at 694.31 eV in HF gas (as given by Beach, 1985); Si 2p3/2 at 107.1 eV in SiH4 gas (our estimate from the 107.3 eV that Ozaki et al., 2016 give for Si 2p, which we take for the doublet's centre); O 1s at 539.9 eV in H2O gas (as given by Ozaki et al., 2016).", "known_errors": "Our lab check was on OH, water and small molecules on oxides, half of them on TiO₂. r²SCAN missed 14 measured shifts between two lines of one element in one sample by 0.30 eV on average, or 11% of their mean size (HSE06 by 0.31 eV and PBEsol by 0.29 eV), and by 1.1 at most, and had the right sign in 14 of the 14 of 0.2 eV or more. It missed 4 distances between lines of unlike elements by 0.34 eV on average, or 0.16% (HSE06 by 0.26 eV and PBEsol by 0.53 eV), and by 0.5 at most. That met our own marks. It had no case like this one, with such a species on this sort of substrate, so these values' errors may be larger. On the molecules by which we chose the PAW files, r²SCAN's shifts differed on average from those of all-electron PySCF, whose whole core relaxes, by 0.05 eV for C (1%; 10 molecules; 0.03 eV in the final-state part alone), 0.03 eV for F (3%; 8 molecules; 0.01 eV in the final-state part alone), 0.18 eV for Si (7%; 6 molecules; 0.11 eV in the final-state part alone) and 0.03 eV for O (2%; 8 molecules; 0.05 eV in the final-state part alone). In tests on a few insulators and semiconductors, a line moved by 0.03 eV on average and 0.16 at most with the holes twice as far apart, at the same coverage (21 holes, in PBEsol); by 0.03 eV on average and 0.10 at most with a thicker slab (9 holes, in PBEsol); by 0.01 eV on average and 0.08 at most with a finer k-mesh (15 holes, in PBEsol); by 0.03 eV on average and 0.13 at most with a cutoff of 600 eV and exact projectors (9 holes, in r²SCAN). Between our thin slabs of one compound, the distance of the substrate's own lines from each other varies by up to about 0.4 eV (0.7 in SrTiO₃). No shift of a surface species from a free molecule was checked against measurements, and such a one also has the error of the face's vacuum level. The lines are for this coverage, and include the field of the species in the other cells. In three PBEsol tests outside metals, a quarter of the coverage moved a line by 0.14 to 0.37 eV, or 14 to 27% of the species' change to the vacuum level. A line also depends on its structure: bonds 0.02 Å shorter moved one molecule's Hf 4f by 0.22 eV.", "substrate": {"about": "Its own lines are of a hole on one atom near the clean slab's middle, which is only 5 Å under its outermost atoms, moved by their initial-state shifts to the mean of that element's atoms there.", "binding_energy_eV": {"Si 2p3/2": {"r²SCAN": 108.86, "HSE06": 108.91, "PBEsol": 108.59}, "O 1s": {"r²SCAN": 538.2, "HSE06": 538.17, "PBEsol": 538.16}}, "standard_deviation_of_those_atoms'_levels_in_r²SCAN_eV": {"Si": 0.18, "O": 0.16}, "electronic_permittivity_in_the_slab's_middle_in_r²SCAN": 2.3, "change_of_the_vacuum_level_from_the_clean_face's_in_r²SCAN_eV": 0.34}, "lines": [{"line": "C 1s", "atom": "C1", "which_is": "C in CF2, bonded to 2 F, and to O and Si of the surface", "atoms_like_it_with_itself": 1, "bond_lengths_ang": {"F": [1.36, 1.37], "surface O": [1.38], "surface Si": [1.94]}, "height_over_the_clean_face's_outermost_heavy_atom_ang": -0.1, "binding_energy_eV": {"r²SCAN": 296.12, "HSE06": 296.35, "PBEsol": 296.0}, "shifts": [{"from": "free CF2's C bonded to 2 F", "eV": {"r²SCAN": -2.08, "HSE06": -2.22, "PBEsol": -2.11}, "initial-state_part_in_r²SCAN_eV": 0.28, "final-state_part_in_r²SCAN_eV": -2.36}], "in_r²SCAN": {"bader_charge_without_and_with_the_hole_e": [1.19, 0.55], "species'_gain_of_bader_electrons_with_the_hole": 0.79, "correction_for_the_hole's_images_already_included_eV": 2.32}}, {"line": "F 1s", "atom": "F2", "which_is": "F in CF2, bonded to C", "atoms_like_it_with_itself": 2, "bond_lengths_ang": {"C": [1.37]}, "height_over_the_clean_face's_outermost_heavy_atom_ang": 0.3, "binding_energy_eV": {"r²SCAN": 692.31, "HSE06": 692.32, "PBEsol": 692.3}, "shifts": [{"from": "free CF2's F bonded to C", "eV": {"r²SCAN": -3.18, "HSE06": -3.14, "PBEsol": -3.23}, "initial-state_part_in_r²SCAN_eV": -1.89, "final-state_part_in_r²SCAN_eV": -1.29}], "in_r²SCAN": {"bader_charge_without_and_with_the_hole_e": [-0.66, 0.06], "species'_gain_of_bader_electrons_with_the_hole": 0.26, "range_of_the_like_atoms'_initial-state_shifts_from_this_one_eV": [0.0, 0.08], "correction_for_the_hole's_images_already_included_eV": 2.35}}, {"line": "Si 2p3/2", "atom": "Si3", "which_is": "surface Si bonded to 3 O, and to C of the species", "atoms_like_it_with_itself": 1, "bond_lengths_ang": {"O": [1.6, 1.62, 1.65], "species C": [1.94]}, "height_over_the_clean_face's_outermost_heavy_atom_ang": -1.4, "binding_energy_eV": {"r²SCAN": 108.31, "HSE06": 108.41, "PBEsol": 108.1}, "shifts": [{"from": "the substrate's own line", "eV": {"r²SCAN": -0.55, "HSE06": -0.5, "PBEsol": -0.49}, "initial-state_part_in_r²SCAN_eV": -0.58, "final-state_part_in_r²SCAN_eV": 0.03}], "in_r²SCAN": {"bader_charge_without_and_with_the_hole_e": [3.11, 2.98], "correction_for_the_hole's_images_already_included_eV": 2.21}}, {"line": "O 1s", "atom": "O4", "which_is": "surface O bonded to Si, and to C of the species", "atoms_like_it_with_itself": 1, "bond_lengths_ang": {"Si": [1.63], "species C": [1.38]}, "height_over_the_clean_face's_outermost_heavy_atom_ang": -0.4, "binding_energy_eV": {"r²SCAN": 538.69, "HSE06": 538.72, "PBEsol": 538.72}, "shifts": [{"from": "the substrate's own line", "eV": {"r²SCAN": 0.49, "HSE06": 0.55, "PBEsol": 0.56}, "initial-state_part_in_r²SCAN_eV": 0.26, "final-state_part_in_r²SCAN_eV": 0.23}], "in_r²SCAN": {"bader_charge_without_and_with_the_hole_e": [-1.38, -0.77], "correction_for_the_hole's_images_already_included_eV": 2.28}}], "agreement_of_the_functionals": {"shifts_whose_sign_they_agree_on": 4, "shifts_whose_sign_they_disagree_on": 0, "their_mean_span": "0.09 eV, or 5% of the shifts' mean size"}, "clean_face's_top_atoms'_binding_energies_in_r²SCAN_eV": ["O bonded to H and Si, 0.0 Å deep: 537.80", "O bonded to H and Si, 0.4 Å deep: 538.92", "Si bonded to 4 O, 1.7 Å deep: 108.88", "O bonded to 2 Si, 2.8 Å deep: 538.15"], "structure": {"about": "In Å, with z along the outward normal. The atoms with lines are numbered, and the rest of the species and the slab's nearest atoms follow.", "cell_ang": [[12.048, 0.0, 0.0], [-0.184, 12.041, 0.0], [0.0, 0.0, 22.0]], "atoms": ["C1 0.00 0.00 0.00", "F2 1.18 -0.57 0.41", "Si3 -0.85 -1.14 -1.32", "O4 0.24 1.32 -0.33", "F -0.80 0.03 1.10", "O -2.44 -1.03 -1.13", "O -0.33 -2.63 -1.02", "Si 1.07 1.84 -1.63", "O -0.45 -0.66 -2.85", "H -0.56 -3.33 -1.65", "O 0.02 2.64 -2.57", "O 1.75 0.51 -2.30", "O 2.23 2.90 -1.29", "Si 1.09 -0.52 -3.38", "Si -3.84 -0.31 -1.47", "O 1.70 -2.03 -3.54"]}, "run_times": ["the ground state of a slab in VASP, in PBEsol and then r²SCAN and then HSE06, with its answer to a field (104 atoms): 1,150 s on 16 vCPUs (AMD EPYC).", "a core hole of a slab in VASP, in PBEsol and then r²SCAN and then HSE06, 4 runs (104 atoms): 427 to 578 s each on 16 vCPUs (AMD EPYC)."]}